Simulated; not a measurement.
{"formula": "Na2MoO2F4", "space_group": "P2_1/c", "property": "electronic permittivity and Born charges", "method": {"name": "HSE06 perturbation theory, with the ions held, on the structure from r²SCAN", "program": "dft", "known_error": "In our tests of HSE06 on 19 crystals without moments, the electronic permittivity was typically 2% from the measured one, and at worst 35% too low."}, "notes": ["The indices and the reflectance, at normal incidence, hold well below the gap and above the vibrations, and the polarisability is by Clausius and Mossotti's relation. A single permittivity is a mean over directions, and the single index and the reflectance follow from the mean electronic permittivity. The principal indices are listed lowest first, and the birefringence is their spread.", "Tensors have x along a and y in the plane of a and b, and a Born tensor is that of the atom at its site's listed position, with a row for each direction of the field. An element's sites are numbered in the structure's order.", "The structure's stability wasn't tested in HSE06.", "The remaining notes are on the crystal's structure and ground state.", "In a wide-gap oxide of Ti, V, Nb, Ta, Mo or W, the gap in r²SCAN is typically 0 to 15% below the measured edge of absorption, by our tests."], "structure": {"cell": {"a": 5.483, "b": 5.68, "c": 16.327, "beta": 91.35}, "sites": [["Na", "4e", 0.2276, 0.2233, 0.119], ["Na", "4e", 0.2399, 0.7205, 0.7492], ["Mo", "4e", 0.2783, 0.2219, 0.3824], ["O", "4e", 0.1685, 0.2368, 0.4785], ["O", "4e", 0.4503, 0.6309, 0.6108], ["F", "4e", 0.0159, 0.5339, 0.1644], ["F", "4e", 0.0863, 0.0169, 0.8374], ["F", "4e", 0.3554, 0.172, 0.2563], ["F", "4e", 0.409, 0.5917, 0.8879]], "relaxed_in": "r²SCAN", "starting_structure": "a calculated one from the Materials Cloud three-dimensional crystals database, as copied in the data set Massive Atomic Diversity"}, "values": {"electronic_permittivity": 2.18, "refractive_index": 1.48, "principal_refractive_indices": [1.452, 1.46, 1.52], "birefringence": 0.068, "reflectance_below_the_gap": 0.037, "electronic_polarisability_Å3_per_formula_unit": 8.58, "electronic_permittivity_tensor": [[2.24, 0, -0.09], [0, 2.11, 0], [-0.09, 0, 2.2]], "born_charges_e": [{"site": "Na1", "mean": 1.23, "tensor": [[1.21, -0.12, -0.14], [0.05, 1.24, -0.01], [0.06, -0.04, 1.24]]}, {"site": "Na2", "mean": 1.11, "tensor": [[1.12, -0.04, -0.06], [-0.03, 1.08, -0.11], [-0.02, -0.07, 1.14]]}, {"site": "Mo", "mean": 4.3, "tensor": [[4.51, 0.01, -0.24], [0.11, 4.26, -0.13], [-0.35, -0.17, 4.14]]}, {"site": "O1", "mean": -1.15, "tensor": [[-0.86, 0.07, 0.66], [0.05, -0.59, 0.05], [0.63, -0.02, -2.01]]}, {"site": "O2", "mean": -1.19, "tensor": [[-1.92, -0.69, 0.07], [-0.71, -1.1, 0.05], [0.09, 0.07, -0.55]]}, {"site": "F1", "mean": -1.13, "tensor": [[-1.5, 0.45, -0.33], [0.46, -1.06, 0.22], [-0.29, 0.16, -0.83]]}, {"site": "F2", "mean": -1.04, "tensor": [[-1.02, -0.56, -0.29], [-0.48, -1.31, -0.36], [-0.3, -0.39, -0.78]]}, {"site": "F3", "mean": -1.15, "tensor": [[-0.85, 0.08, 0.35], [0.01, -0.82, -0.15], [0.24, -0.15, -1.78]]}, {"site": "F4", "mean": -0.98, "tensor": [[-0.68, -0.4, -0.02], [-0.5, -1.68, 0.03], [-0.05, 0.02, -0.57]]}]}, "ground_state": {"method": "r²SCAN", "program": "dft", "energy_above_hull_meV_per_atom": 0, "magnetic_order": "none"}, "run_times": {"this_property": ["HSE06 single point (36 atoms, 9 k-points): 28 s on 16 vCPUs (Intel Xeon).", "HSE06 DFPT permittivity and Born charges with their ground state (36 atoms, 9 k-points, further k-points of its own for the field's response): 2.8 min on 32 vCPUs (Intel Xeon).", "Together these used 97 vCPU-minutes."]}}